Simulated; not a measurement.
{"formula": "BaSr4Ti5O15", "space_group": "P4/mmm", "property": "band gap under pressure", "method": {"name": "r²SCAN, from cells of slightly less and more volume with the shape and atoms relaxed, at 0 K", "program": "dft", "known_error": "In our tests of r²SCAN on nine mostly stiff crystals without moments, the gap's dE/d ln V was on average 1.0 eV from the measured one and its dE/dP 7 meV per GPa, though a soft crystal's error per GPa can be many times that."}, "notes": ["The remaining notes are on the crystal's structure and ground state.", "The gap in r²SCAN is typically 20 to 30% too narrow, by our tests."], "caution": "Some of these results are doubtful; see the notes after them.", "structure": {"cell": {"a": 3.925, "c": 19.623}, "sites": [["Ba", "1a", 0, 0, 0], ["Sr", "2g", 0, 0, 0.2023], ["Sr", "2g", 0, 0, 0.4007], ["Ti", "1d", 0.5, 0.5, 0.5], ["Ti", "2h", 0.5, 0.5, 0.1033], ["Ti", "2h", 0.5, 0.5, 0.3015], ["O", "1c", 0.5, 0.5, 0], ["O", "2e", 0, 0.5, 0.5], ["O", "2h", 0.5, 0.5, 0.2022], ["O", "2h", 0.5, 0.5, 0.4007], ["O", "4i", 0, 0.5, 0.1046], ["O", "4i", 0, 0.5, 0.3015]], "relaxed_in": "r²SCAN", "starting_structure": "a calculated one from the Materials Project"}, "values": {"gap_slope_with_pressure_meV_per_GPa": 11.1, "gap_slope_with_log_volume_eV": -2.09, "least_direct_gap_slope_with_log_volume_eV": null, "hydrostatic_bulk_modulus_GPa": 187}, "ground_state": {"method": "r²SCAN", "program": "dft", "energy_above_hull_meV_per_atom": 3, "band_gap_eV": 2.23, "magnetic_order": "none"}, "notes_on_the_results": {"notes": ["With 2% less and more volume (steps of 0.02 in ln V), and the shape and atoms relaxed, the pressure changes by +3.91 and −3.58 GPa, which is a bulk modulus of 187 GPa. Each 1% of volume changes a by 0.33% and c by 0.34%.", "The r²SCAN gap changes by +41 meV when squeezed and by −42 meV when stretched, so dE/d ln V is −2.09 eV and dE/dP is 11.1 meV per GPa.", "The least direct gap is given no slope, since the cell folds the bands of a smaller one.", "Its elastic constants didn't settle whether the structure is mechanically stable, and these results are for it with its symmetry kept."]}, "run_times": {"this_property": ["r²SCAN relaxation in a fixed cell, 5 runs (25 atoms, 128 k-points): from 13 s (1 step) to 22 s (5 steps) on 16 vCPUs (AMD EPYC), summing to 90 s.", "r²SCAN single point with band energies, 3 runs (25 atoms, 32 k-points, bands at 25 k-points): 19 to 20 s each on 4 vCPUs (AMD EPYC), summing to 59 s.", "Together these used 28 vCPU-minutes."]}}